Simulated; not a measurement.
{"fragment": "CH3CCHC", "formula": "C4H4", "face": "CoSi(100)", "about": "Part of a network of reactions for the thermal atomic layer deposition of CoSi on itself. The slab was cut from the crystal at rev-vdW-DF2's lattice (a = 4.419 Å), and is 7.5 Å thick, with its lowest 50% of atoms held and Co and Si outermost. In rev-vdW-DF2 it had the lowest surface energy, by only 1 to 3%, of 29 endings of 6 low-index faces that aren't polar, each in its smallest cell, at chemical potentials midway between those of the film's equilibria with its two neighbouring solids. In rev-vdW-DF2's tests of this slab with Cl, CO and an adatom, a finer k-mesh than the energies' moved an energy of adsorption by up to 0.008 eV (0.5%), a wider cell (where the site was the same) by 0.005 eV (0.3%), and more held layers by 0.01 eV (0.7%), where the percentages are of those energies' mean size. The clean slab has no moment in rev-vdW-DF2, but r²SCAN+rVV10 has a magnetic state that is 20 meV an atom lower, which isn't used.", "method": "Plane-wave PAW DFT. rev-vdW-DF2 made the structures and vibrations, from starts that learned potentials proposed, and r²SCAN+rVV10, optB88-vdW and RPBE are single points on those structures. optB88-vdW is close kin to rev-vdW-DF2, so their agreement shows little, and RPBE has no dispersion, so it binds large fragments too weakly. A star marks what is adsorbed. Each fragment is alone in its cell on a clean face, where a film that grows is crowded and rough. Energies are electronic, with no zero-point energy unless they say so. The slab is Co48Si48, with its lowest 48 atoms held, in a cell of 1.17 nm² by 25 Å, with a dipole correction. Its k-mesh is 2×2 shifted for structures and 3×3 for energies, which are extrapolated from a Gaussian smearing of 0.2 eV. Each energy had a search for lower electronic states. rev-vdW-DF2's also tested for a magnet, and the other methods have spin only where it found one. Free molecules and solids were relaxed in rev-vdW-DF2 too, in cells and meshes of their own, and each method has one cutoff for them and the slab. Atoms count as bonded within 1.22 times the sum of their covalent radii plus 0.1 Å, and hollows of different stacking aren't told apart. Wavenumbers are with the slab held still, so by the reduced mass the stretch of a bond to one of its atoms is too low, by up to about half where that atom is much the lighter.", "search": "The learned potential PET-MAD relaxed 112 starts, which were made by docking it at random sites. It then tried 64 changes to the lowest. Another learned potential relaxed 144 more starts. DFT relaxed 5 of the proposed structures.", "known_errors": ["Against 9 binding energies of H, O and small molecules on Ru, Rh and Ir, derived from measurements, the mean absolute error was 0.33 eV (29% of the mean size) in rev-vdW-DF2, 0.49 (43%) in r²SCAN+rVV10, 0.33 (29%) in optB88-vdW and 0.29 (25%) in RPBE. In rev-vdW-DF2, all of them were too strong. RPBE's error is mostly that of NH₃ and two alkanes, which it binds too weakly or not at all. In rev-vdW-DF2, 7 differences between them of over 0.2 eV (0.61 on average) were 25% off, and 100% had the right sign. So rev-vdW-DF2 missed our pass mark (0.2 eV and 25%, with differences under 50% off and 85% right in sign). Trends between faces are barely tested. No measured case had a halogen, a precursor or a large ligand, or was on Mo or a compound.", "A random 75 early fragments were searched again, about three times as hard and from another seed. In rev-vdW-DF2 that found a state over 0.1 eV lower (3% of a mean formation energy) in 6 of them, by at most 0.8 eV. The larger ones among them had had about 50 to 65 starts on PET-MAD, where later ones have 112."], "first_starts_that_became_something_else_on_PET-MAD": {"cyclo[C(CH3)CCH]*": 2}, "formation_energy_eV": {"reaction": "4 CH4(g) → CH3CCHC* + 6 H2(g)", "rev-vdW-DF2": 4.12, "r²SCAN+rVV10": 4.52, "optB88-vdW": 4.18, "RPBE": 5.43, "range": "1.31 eV, 29% of their mean size (0.40 eV without RPBE)", "signs": "agree"}, "in_rev-vdW-DF2": {"bonded": "C to 2 Co and 2 Si; C to 1 Co; C to 1 Co and 1 Si", "bonds_to_the_slab_Å": {"C1–Co(s)": [1.93, 2.15], "C1–Si(s)": [2.01, 2.05], "C2–Co(s)": [2.1], "C4–Si(s)": [1.9], "C4–Co(s)": [2.14]}, "own_bonds_Å": {"C1–C2": 1.45, "C2–H3": 1.1, "C2–C4": 1.41, "C4–C5": 1.5, "C5–H6": 1.1, "C5–H7": 1.1, "C5–H8": 1.1}, "bader_charge_e": -1.88, "bader_charges_e": {"C1": -1.17, "C2": -0.08, "H3": 0.05, "C4": -0.73, "C5": 0.03, "H6": 0.01, "H7": 0.01, "H8": 0.01}, "work_function_eV": {"clean": 4.79, "with_it": 4.45}, "d_band_centre_of_the_bonded_atoms_when_clean_eV": -1.2, "largest_move_of_a_slab_atom_Å": 0.18, "wavenumbers_cm-1": "117 160 172 258 291 368 416 459 492 603 836 945 999 1089 1128 1223 1350 1354 1419 1430 2912 2968 2986 3010", "poses_and_their_eV_above_it_on_the_structures_mesh": [["C to 2 Co and 2 Si; C to 1 Co; C to 1 Co and 1 Si", 0.0], ["C to 1 Co and 2 Si; C to 1 Co; C to 1 Co and 1 Si", 0.1], ["C to 1 Co and 2 Si; C to 1 Co; C to 1 Co and 1 Si", 0.19], ["C to 2 Co and 2 Si; C to 1 Co", 0.25], ["C to 2 Co and 1 Si; C to 1 Co and 1 Si; H to 1 Co", 0.43]], "structure_Å": "C1 0.00 0.00 0.64; C2 -0.83 -0.42 1.74; H3 -0.94 0.21 2.63; C4 -1.56 -1.62 1.61; C5 -2.50 -2.10 2.69; H6 -1.97 -2.74 3.40; H7 -2.94 -1.25 3.24; H8 -3.32 -2.70 2.27; Co(s) 0.43 -1.05 -0.93; Si(s) -0.59 1.40 -0.68; Si(s) 1.87 0.62 0.09; Co(s) -2.05 -0.26 0.04; Si(s) -1.07 -2.59 0.06"}, "run_times": ["a search for a fragment's poses with the learned potential PET-MAD (104 atoms): 821 s on 16 vCPUs (AMD EPYC).", "relaxations with a learned potential, and not DFT (104 atoms): 23 s on one shared H100.", "rev-vdW-DF2 relaxation of a slab, 6 runs (96 to 104 atoms): 26 to 206 s each on 16 vCPUs (AMD EPYC).", "rev-vdW-DF2 single point on a slab, with a search for lower electronic states, 4 runs (96 to 104 atoms): 18 to 760 s each on 16 vCPUs (AMD EPYC).", "r²SCAN+rVV10 single point on a slab, with a search for lower electronic states, 2 runs (96 to 104 atoms): 173 to 237 s each on 16 vCPUs (AMD EPYC).", "optB88-vdW single point on a slab, with a search for lower electronic states, 2 runs (96 to 104 atoms): 42 to 65 s each on 16 vCPUs (AMD EPYC).", "RPBE single point on a slab, with a search for lower electronic states, 2 runs (96 to 104 atoms): 36 to 81 s each on 16 vCPUs (AMD EPYC).", "rev-vdW-DF2 force constants of an adsorbate by finite differences in the DFT code, 2 runs (104 atoms): 407 to 694 s each on 16 vCPUs (AMD EPYC)."]}